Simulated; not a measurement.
{"formula": "MgNi4Sn", "space_group": "F-43m", "property": "optical response and colour of a metal", "method": {"name": "r²SCAN", "program": "dft", "known_error": "In our tests on 21 metals, its reflectance near 633 nm missed the measured one by 4 percentage points in the median, but by 19 to 28 in copper, TiN and AuAl₂, and in an earlier test by 38 in VN."}, "notes": ["The spectrum is that of independent particles, without local fields or spin–orbit coupling. The free electrons' damping isn't calculated, but taken as 0.1 eV. The transitions between bands are smeared by 0.1 eV, and their lifetimes, which would smooth peaks and dips, are left out.", "A reflectance is a flat surface's at normal incidence, and the colour is that of its mirror reflection in daylight. They and ε are means over polarisations. The film is free-standing and has that mean ε, and the sunlight is AM1.5G. The sphere is far smaller than the wavelength, and a value for a range is a mean over photon energy.", "The lowest plasmon is taken as the first energy at which ε₁ rises through zero with an ε₂ under 2, or under 5 if that zero is sharp. The strongest peak of energy loss can lie far higher. Over 8 eV ε₁ often grazes zero, so the plasmon can be many eV wide, and another zero could have counted. Its energy hasn't been tested against measurement."], "values": {"unscreened_plasma_energy_of_free_electrons_eV": 4.15, "lowest_plasmon_eV": 15.42, "interband_onset_eV": null, "reflectance_percent": {"450 nm": 49, "550 nm": 53, "633 nm": 63, "650 nm": 64}, "permittivity_at_633_nm": {"ε1": -8.8, "ε2": 14}, "interband_ε2": {"0.5 eV": 123, "0.75 eV": 53, "1 eV": 48, "1.25 eV": 37, "1.5 eV": 23, "2 eV": 13, "3 eV": 10, "5 eV": 6.7}, "plasmonic_quality_−ε1/ε2_at_633_nm": 0.61, "colour_CIELAB": {"L*": 79, "a*": 5, "b*": 6, "C*": 8}, "sunlight_absorbed_by_an_opaque_piece_percent": 35, "daylight_through_a_10_nm_film_percent": 33, "absorption_of_a_small_sphere_in_water_um2_per_um3": {"400 to 700 nm": 21, "700 to 1350 nm": 4.2}, "mean_interband_ε2_from_800_to_2500_nm": 50}, "structure": {"cell": {"a": 6.8}, "sites": [["Mg", "4a", 0, 0, 0], ["Ni", "16e", 0.6249, 0.6249, 0.6249], ["Sn", "4c", 0.25, 0.25, 0.25]], "relaxed_in": "r²SCAN", "starting_structure": "a calculated one from the Alexandria database"}, "ground_state": {"method": "r²SCAN", "program": "dft", "energy_above_hull_meV_per_atom": 61, "magnetic_order": "none"}, "notes_on_the_results": {"notes": ["The mean ε₁ first rises through zero at 3.28 eV, but with an ε₂ of 8.2 that is too damped to count as a plasmon. The lowest zero that is sharp, or has little loss, is the plasmon at 15.42 eV.", "Up to 8 eV, the mean ε₂ of the transitions between bands has a local peak of 17 at 4.2 eV. It is already over 1 at 0.3 eV, the lowest energy that is looked at, so no onset is given. A clear window, in which it stays under 1 just above the plasmon, is looked for only where the plasmon lies under 5 eV.", "Between 0.5 and 5 eV, a small sphere of it in water absorbs with its most prominent peak at 3.22 eV, where its cross-section for each volume is 37 μm² per μm³ and ε is −0.72 + 8.4i. By 5 eV that cross-section has risen further, to 79. The sphere's plasmon needs ε₁ near −3.5 and a small ε₂."]}, "run_times": {"this_property": ["r²SCAN single point with independent-particle optics (6 atoms, 9×9×9 k-mesh, 95 bands, k·p interpolation between the k-points): 32 s on 4 vCPUs (AMD EPYC)."]}}